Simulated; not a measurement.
{"formula": "La8As4P3S", "space_group": "R-3m", "property": "optical response and colour of a metal", "method": {"name": "r²SCAN+rVV10", "program": "dft", "known_error": "In our tests on 21 metals, its reflectance near 633 nm missed the measured one by 4 percentage points in the median, but by 19 to 28 in copper, TiN and AuAl₂, and in an earlier test by 38 in VN."}, "notes": ["The spectrum is that of independent particles, without local fields or spin–orbit coupling. The free electrons' damping isn't calculated, but taken as 0.1 eV. The transitions between bands are smeared by 0.1 eV, and their lifetimes, which would smooth peaks and dips, are left out.", "A reflectance is a flat surface's at normal incidence, and the colour is that of its mirror reflection in daylight. They and ε are means over polarisations. The film is free-standing and has that mean ε, and the sunlight is AM1.5G. The sphere is far smaller than the wavelength, and a value for a range is a mean over photon energy. The dip is the lowest clear local minimum from 390 to 750 nm, and its place is only rough.", "r²SCAN+rVV10 misplaces the f levels of La, so the transitions from or to them are unreliable.", "The lowest plasmon is taken as the first energy at which ε₁ rises through zero with an ε₂ under 2, or under 5 if that zero is sharp. The strongest peak of energy loss can lie far higher."], "structure": {"cell": {"a": 8.614, "c": 21.087}, "sites": [["La", "6c", 0, 0, 0.2483], ["La", "18h", 0.1654, 0.8346, 0.0845], ["As", "3a", 0, 0, 0], ["As", "9e", 0.5, 0, 0], ["P", "9d", 0.5, 0, 0.5], ["S", "3b", 0, 0, 0.5]], "relaxed_in": "r²SCAN+rVV10", "starting_structure": "a calculated one from the Alexandria database"}, "values": {"unscreened_plasma_energy_of_free_electrons_eV": 2.56, "polarisation_of_plasmon_and_onset": "none, as they are those of the mean ε", "lowest_plasmon_eV": 0.77, "interband_onset_eV": null, "width_of_clear_window_above_plasmon_eV": 0.35, "reflectance_percent": {"450 nm": 30, "550 nm": 30, "633 nm": 33, "650 nm": 33}, "permittivity_at_633_nm": {"ε1": 8.2, "ε2": 7.9}, "dip_in_reflectance": {"wavelength_nm": 480, "reflectance_percent": 29}, "interband_ε2": {"0.5 eV": 0.43, "0.75 eV": 0.12, "1 eV": 0.2, "1.25 eV": 2.6, "1.5 eV": 6.1, "2 eV": 7.7, "3 eV": 7.6, "5 eV": 7.4}, "colour_CIELAB": {"L*": 62, "a*": 3, "b*": 1, "C*": 3}, "sunlight_absorbed_by_an_opaque_piece_percent": 68, "daylight_through_a_10_nm_film_percent": 49, "width_of_hyperbolic_range_eV": 0.0, "absorption_of_a_small_sphere_in_water_um2_per_um3": {"400 to 700 nm": 10, "700 to 1350 nm": 3.0}, "mean_interband_ε2_from_800_to_2500_nm": 1.7}, "ground_state": {"method": "r²SCAN+rVV10", "program": "dft", "energy_above_hull_meV_per_atom": 4, "magnetic_order": "none"}, "notes_on_the_results": {"notes": ["With the transitions between bands, the lowest plasmon lies at 0.77 eV, where the mean ε₁ rises through zero and ε₂, with the free electrons' part, is 1.5.", "Up to 8 eV, the mean ε₂ of the transitions between bands has local peaks of 7.8 at 1.9 eV, 10 at 4.2 eV and 9.6 at 6.5 eV. It is already over 1 at 0.3 eV, the lowest energy that is looked at, so no onset is given. But it falls under 1 higher up. Counting only energies below 5 eV, it stays there longest from 0.40 eV, and that stretch ends at 1.12 eV. It stays under 1 from the plasmon up to 1.12 eV, which is a clear window of 0.35 eV.", "Between 0.5 and 5 eV, a small sphere of it in water absorbs with its most prominent peak at 0.68 eV, where its cross-section for each volume is 33 μm² per μm³ and ε is −3.4 + 2.2i. By 5 eV that cross-section has risen further, to 45. The sphere's plasmon needs ε₁ near −3.5 and a small ε₂."]}, "run_times": {"this_property": ["r²SCAN+rVV10 single point with independent-particle optics (16 atoms, 5×5×5 k-mesh, 306 bands, k·p interpolation between the k-points): 82 s on 16 vCPUs (AMD EPYC)."]}}